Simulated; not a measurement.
{"series": "Adatoms on Co(0001) with Sb in a quarter of its top layer", "what_changes": "the adatom", "about": "These values are gathered from the members' own records, and the series may have further members that aren't given here. A pair of members is compared in the methods that have both. The methods disagree on it if two put it in opposite orders, each by more than any stated margin, and it's otherwise too close to tell if one is within that margin. Signs are counted likewise. A percentage is null where the mean size is within the margin. Agreement between methods doesn't show that they're right.", "quantities": [{"quantity": "barrier for hopping, in the easiest direction, in eV", "methods_and_checks": ["Plane-wave PAW in the DFT code. Sites and paths were searched on a learned potential that was corrected to each member's first method, and were converged in every semilocal one, while any hybrid's values are single points. A barrier for hopping is the highest saddle on the lowest route that was found from the adatom's lowest site to a copy of it, less that site's energy. On flat faces, mostly of metals, r²SCAN+rVV10's barriers have a median error of 26% against 87 measurements, which misses our mark of 20%. No strained, capped, alloyed or partly covered metal was among them."], "members": [{"member": "Co", "note": "Its own record lists a doubt, and the adatom is only metastable on the surface. A rearranged structure has an adsorption energy of -4.37 eV in RPBE.", "RPBE": 0.454, "r²SCAN+rVV10": 0.4}, {"member": "Cu", "note": "Its own record lists a doubt.", "RPBE": 0.301, "r²SCAN+rVV10": 0.337}, {"member": "Mo", "note": "Its own record lists a doubt, and the adatom is only metastable on the surface. A rearranged structure has an adsorption energy of -4.92 eV in RPBE.", "RPBE": 0.498, "r²SCAN+rVV10": 0.603}, {"member": "Ru", "note": "Its own record lists a doubt, and the adatom is only metastable on the surface. A rearranged structure has an adsorption energy of -5.52 eV in RPBE.", "RPBE": 0.378, "r²SCAN+rVV10": 0.565}], "agreement": {"margin": 0.02, "r²SCAN+rVV10 against RPBE": {"on_each_member's_sign": {"agree": 4, "disagree": 0}, "on_each_pair's_order": {"agree": 5, "disagree": 1}, "mean_difference": 0.0685, "mean_absolute_difference_as_percent_of_the_mean_size": 23.4, "mean_absolute_difference_in_changes_between_members_as_percent_of_their_mean_size": 118.7}}}, {"quantity": "barrier for exchange with a surface atom, in eV", "methods_and_checks": ["Plane-wave PAW in the DFT code. Sites and paths were searched on a learned potential that was corrected to each member's first method, and were converged in every semilocal one, while any hybrid's values are single points. In an exchange the adatom takes a surface atom's place, and that atom becomes the adatom. On flat faces, mostly of metals, r²SCAN+rVV10's barriers have a median error of 26% against 87 measurements, which misses our mark of 20%. No strained, capped, alloyed or partly covered metal was among them."], "members": [{"member": "Co", "note": "Its own record lists a doubt, and the adatom is only metastable on the surface. A rearranged structure has an adsorption energy of -4.37 eV in RPBE.", "RPBE": 0.639, "r²SCAN+rVV10": 0.847}, {"member": "Cu", "note": "Its own record lists a doubt.", "RPBE": 0.793, "r²SCAN+rVV10": 0.954}, {"member": "Mo", "note": "Its own record lists a doubt, and the adatom is only metastable on the surface. A rearranged structure has an adsorption energy of -4.92 eV in RPBE.", "RPBE": 0.484, "r²SCAN+rVV10": 0.718}, {"member": "Ru", "note": "Its own record lists a doubt, and the adatom is only metastable on the surface. A rearranged structure has an adsorption energy of -5.52 eV in RPBE.", "RPBE": 0.567, "r²SCAN+rVV10": 0.902}], "agreement": {"margin": 0.02, "r²SCAN+rVV10 against RPBE": {"on_each_member's_sign": {"agree": 4, "disagree": 0}, "on_each_pair's_order": {"agree": 5, "disagree": 1}, "mean_difference": 0.234, "mean_absolute_difference_as_percent_of_the_mean_size": 37.8, "mean_absolute_difference_in_changes_between_members_as_percent_of_their_mean_size": 54.9}}}, {"quantity": "adsorption energy, in eV", "methods_and_checks": ["Plane-wave PAW in the DFT code. Sites and paths were searched on a learned potential that was corrected to each member's first method, and were converged in every semilocal one, while any hybrid's values are single points. An adsorption energy is from the clean slab and the free atom, and is negative where the atom binds. Against 26 measured adsorption energies of metal atoms, nearly all on metals, r²SCAN+rVV10's median error is 26% (0.53 eV; always guessing the measured median gives 15%), and it binds too strongly in 21. That misses our mark of 10%."], "members": [{"member": "Co", "note": "Its own record lists a doubt, and the adatom is only metastable on the surface. A rearranged structure has an adsorption energy of -4.37 eV in RPBE.", "RPBE": -2.943, "r²SCAN+rVV10": -3.368}, {"member": "Cu", "note": "Its own record lists a doubt.", "RPBE": -2.185, "r²SCAN+rVV10": -2.991}, {"member": "Mo", "note": "Its own record lists a doubt, and the adatom is only metastable on the surface. A rearranged structure has an adsorption energy of -4.92 eV in RPBE.", "RPBE": -3.06, "r²SCAN+rVV10": -3.076}, {"member": "Ru", "note": "Its own record lists a doubt, and the adatom is only metastable on the surface. A rearranged structure has an adsorption energy of -5.52 eV in RPBE.", "RPBE": -3.878, "r²SCAN+rVV10": -4.572}], "agreement": {"margin": 0.02, "r²SCAN+rVV10 against RPBE": {"on_each_member's_sign": {"agree": 4, "disagree": 0}, "on_each_pair's_order": {"agree": 5, "disagree": 1}, "mean_difference": -0.485, "mean_absolute_difference_as_percent_of_the_mean_size": 16.1, "mean_absolute_difference_in_changes_between_members_as_percent_of_their_mean_size": 50.8}}}]}